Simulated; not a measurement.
{"formula": "C13H11ClO3", "space_group": "P2_1", "property": "band gap under pressure", "method": {"name": "r²SCAN+rVV10, from cells of slightly less and more volume with the shape and atoms relaxed, at 0 K", "program": "dft", "known_error": "In our tests of r²SCAN on nine mostly stiff crystals without moments, the gap's dE/d ln V was on average 1.0 eV from the measured one and its dE/dP 7 meV per GPa, though a soft crystal's error per GPa can be many times that."}, "notes": ["Its molecules, chains or layers are only weakly bound to one another, so the modulus, and any slope per GPa, is rough.", "The remaining notes are on the crystal's structure and ground state.", "In a crystal of molecules, the gap in r²SCAN+rVV10 was typically 35 to 45% narrower than by G₀W₀ in our tests."], "caution": "Some of these results are doubtful; see the notes after them.", "structure": {"cell": {"a": 5.863, "b": 5.088, "c": 18.035, "beta": 94.36}, "sites": [["C", "2a", 0.0014, 0, 0.3207], ["C", "2a", 0.0147, 0.6554, 0.1294], ["C", "2a", 0.0588, 0.3449, 0.2323], ["C", "2a", 0.0878, 0.8566, 0.0852], ["C", "2a", 0.0909, 0.878, 0.3944], ["C", "2a", 0.1463, 0.2095, 0.2928], ["C", "2a", 0.1541, 0.5531, 0.1897], ["C", "2a", 0.2732, 0.1992, 0.4657], ["C", "2a", 0.3066, 0.9577, 0.1009], ["C", "2a", 0.3744, 0.6608, 0.2033], ["C", "2a", 0.3808, 0.2468, 0.3318], ["C", "2a", 0.4164, 0.098, 0.4048], ["C", "2a", 0.45, 0.8611, 0.1593], ["H", "2a", 0.0222, 0.4332, 0.9607], ["H", "2a", 0.0013, 0.6953, 0.4054], ["H", "2a", 0.1135, 0.7863, 0.7879], ["H", "2a", 0.1551, 0.0739, 0.8829], ["H", "2a", 0.2469, 0.4109, 0.4641], ["H", "2a", 0.3463, 0.1404, 0.5209], ["H", "2a", 0.415, 0.4542, 0.3434], ["H", "2a", 0.3809, 0.4424, 0.8285], ["H", "2a", 0.4021, 0.5834, 0.5776], ["H", "2a", 0.491, 0.593, 0.2483], ["H", "2a", 0.5094, 0.1775, 0.2953], ["O", "2a", 0.0566, 0.0679, 0.4508], ["O", "2a", 0.182, 0.4258, 0.7089], ["O", "2a", 0.3273, 0.834, 0.3958], ["Cl", "2a", 0.4047, 0.2105, 0.0473]], "relaxed_in": "r²SCAN+rVV10", "starting_structure": "a measured one from the Crystallography Open Database"}, "values": {"gap_slope_with_pressure_meV_per_GPa": -91.5, "gap_slope_with_log_volume_eV": 1.12, "least_direct_gap_slope_with_log_volume_eV": 0.52, "hydrostatic_bulk_modulus_GPa": 12.2}, "ground_state": {"method": "r²SCAN+rVV10", "program": "dft", "energy_above_hull_meV_per_atom": 268, "band_gap_eV": 2.41, "magnetic_order": "none"}, "notes_on_the_results": {"notes": ["With 2% less and more volume (steps of 0.02 in ln V), and the shape and atoms relaxed, the pressure changes by +0.26 and −0.22 GPa, which is a bulk modulus of 12.2 GPa. Each 1% of volume changes a by 0.47%, b by 0.36% and c by 0.19%, and the angles too.", "The r²SCAN+rVV10 gap changes by −23 meV when squeezed and by +22 meV when stretched, so dE/d ln V is 1.12 eV and dE/dP is −91.5 meV per GPa.", "The least direct gap changes by −11 meV when squeezed and by +10 meV when stretched, so its dE/d ln V is 0.52 eV and its dE/dP is −42.8 meV per GPa.", "A slope of under 1 eV in the volume is within the method's error, so even its sign is unsure."]}, "run_times": {"this_property": ["r²SCAN+rVV10 relaxation in a fixed cell, 9 runs (56 atoms, 84 k-points): from 15 s (1 step) to 2.8 min (10 steps) on 16 vCPUs, summing to 16 min.", "r²SCAN+rVV10 single point with band energies, 3 runs (56 atoms, 18 k-points, bands at 38 k-points): 25 to 29 s each on 16 vCPUs (Intel Xeon), summing to 80 s.", "Together these used 4.5 vCPU-hours."]}}